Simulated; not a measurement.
{"formula": "Gd2Ru2O7", "space_group": "Fd-3m", "property": "effective masses", "method": {"name": "r²SCAN without spin–orbit coupling or phonons, as the bare bands' conductivity masses, averaged over each edge's carriers at 300 K", "program": "The DFT code and BoltzTraP2 26.3.1", "known_error": "We have no test on magnets, whose masses depend strongly on the functional."}, "notes": ["The distance to the next band is the least at one k-point, among the states within 0.1 eV of the edge.", "The masses are averaged over magnetic domains.", "Spin–orbit coupling on its heavy atoms can change the masses markedly.", "The moments are held in their order, which a real crystal may have lost at 300 K. Another order, even of nearly the same energy, can halve or double a heavy mass.", "The remaining notes are on the crystal's structure and ground state.", "r²SCAN can choose the wrong magnetic order, or give one to a crystal that really has none."], "caution": "Some of these results are doubtful; see the notes after them.", "values": {"electron_mass_mₑ": 1.3, "electron_density_of_states_mass_mₑ": 1.2, "effective_density_of_conduction_states_at_300_K_per_cm3": 3.4e+19, "distance_to_the_next_conduction_band_of_its_spin_eV": 0.25, "hole_mass_mₑ": 2.3, "hole_density_of_states_mass_mₑ": 2.1, "effective_density_of_valence_states_at_300_K_per_cm3": 7.5e+19, "distance_to_the_next_valence_band_of_its_spin_eV": 0.0}, "structure": {"origin_choice": 2, "cell": {"a": 10.233}, "sites": [["Gd", "16c", 0, 0, 0], ["Ru", "16d", 0.5, 0.5, 0.5], ["O", "8a", 0.125, 0.125, 0.125], ["O", "48f", 0.416, 0.125, 0.125]], "relaxed_in": "r²SCAN", "starting_structure": "a calculated one from the Materials Project"}, "ground_state": {"method": "r²SCAN", "program": "dft", "energy_above_hull_meV_per_atom": 0, "magnetic_order": "antiferromagnetic", "kind_of_order_is_decided_in_this_method": false}, "notes_on_the_results": {"notes": ["The gap of these bands, 0.13 eV, is well under HSE06's, 1.56, but HSE06 can overstate the gaps of such compounds, so either may be the nearer.", "The real crystal may be a metal, without these band edges.", "The magnetic cell is twice as large as the crystal's primitive cell. That folds the bands, so the next band can be the same one, brought from another wavevector.", "The remaining notes are on the crystal's structure and ground state.", "The magnetic order is undecided, since the states that were compared may fill their orbitals differently.", "In its magnetic order, a distortion shifts atoms by up to 0.02 Å, which is averaged out in the structure that is given.", "Without a U, the gap in r²SCAN of a compound with moments on an open d shell can be several times too narrow.", "The ground state leaves out spin–orbit coupling, which is strong on Ru, and can change or remove the moments, and with them the order and any gap."]}, "run_times": {"this_property": ["r²SCAN single point with band energies, 7 runs (44 atoms, 216 k-points, spin-polarised): from 7.3 min (bands at 18 k-points) to 27 min (bands at 160 k-points) on 16 vCPUs (AMD EPYC), summing to 2.1 h.", "BoltzTraP2, band interpolation and Boltzmann transport (44 atoms, 14 bands, 164 irreducible k-points): 3 s on 4 vCPUs (AMD EPYC).", "Together these used 34 vCPU-hours."]}}